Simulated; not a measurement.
{"formula": "BaSrSi", "space_group": "Pnma", "property": "electronic permittivity and Born charges", "method": {"name": "HSE06 perturbation theory, with the ions held, on the structure from r²SCAN", "program": "dft", "known_error": "In our tests of HSE06 on 19 crystals without moments, the electronic permittivity was typically 2% from the measured one, and at worst 35% too low."}, "notes": ["The structure's stability wasn't tested in HSE06."], "caution": "Some of these results are doubtful; see the notes after them.", "values": {"electronic_permittivity": null, "refractive_index": null, "principal_refractive_indices": null, "birefringence": null, "reflectance_below_the_gap": null, "electronic_polarisability_Å3_per_formula_unit": null, "electronic_permittivity_tensor": null, "born_charges_e": null}, "structure": {"cell": {"a": 8.598, "b": 5.25, "c": 9.614}, "sites": [["Ba", "4c", 0.0259, 0.25, 0.1754], ["Sr", "4c", 0.1447, 0.25, 0.579], ["Si", "4c", 0.2671, 0.25, 0.8971]], "relaxed_in": "r²SCAN", "starting_structure": "a calculated one from the Alexandria database"}, "ground_state": {"method": "r²SCAN", "program": "dft", "energy_above_hull_meV_per_atom": 0, "magnetic_order": "none"}, "notes_on_the_results": {"notes": ["The numbers that follow are only as calculated, and are too unsure to count as results. The response to a field didn't converge with the k-points of our usual mesh, and no finer one was run.", "Electronic permittivity ε∞, with the ions held: 13.09 along a, 11.90 along b and 11.78 along c, with a mean of 12.25. Well below the gap and above the vibrations, the mean gives a refractive index of 3.501, and the birefringence is 0.186.", "Born charges in e, as means over directions: Ba +2.51 (principal values +2.16, +2.55 and +2.81), Sr +1.69, Si −4.20.", "Where the gap without exact exchange is narrow or closed, as it is here, HSE06's electronic permittivity can be far off.", "The remaining notes are on the crystal's structure and ground state.", "Learned potentials relaxed some other structures of this formula and put them higher, and DFT didn't calculate them, so one may still be lower.", "In r²SCAN, a gap as narrow as this crystal's is often half the real one, or less."]}, "run_times": {"this_property": ["HSE06 single point (12 atoms, 24 k-points): 21 s on 16 vCPUs (AMD EPYC).", "HSE06 DFPT permittivity and Born charges with their ground state (12 atoms, 24 k-points): 13 min on 32 vCPUs (AMD EPYC).", "Together these used 7.2 vCPU-hours."]}}